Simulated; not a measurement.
{"formula": "TaRh3Zn2", "space_group": "Cmmm", "property": "electric field gradients and quadrupole couplings", "method": {"name": "r²SCAN", "program": "dft", "known_error": "In our tests on 74 crystals, 83 quadrupole couplings of various elements lay typically 10% from the measured ones, and within 25% four times in five, though small ones can be far off."}, "notes": ["The gradients are for atoms at rest. Vzz is the tensor's principal value of largest size. A coupling is the size of eQVzz/h, for the isotope's tabulated quadrupole moment Q (Stone, IAEA, INDC(NDS)-0833, 2021). A site's number counts its element's sites in the structure's order.", "Spin–orbit coupling is left out, which can move the gradients at and beside Ta. In our tests it moved some heavy elements' by next to nothing, and Bi's in Bi₂Se₃ by over half."], "caution": "Some of these results are doubtful; see the notes after them.", "structure": {"cell": {"a": 4.342, "b": 13.01, "c": 6.024}, "sites": [["Ta", "4i", 0, 0.1586, 0], ["Rh", "4k", 0, 0, 0.2591], ["Rh", "8n", 0, 0.3318, 0.2484], ["Zn", "2b", 0.5, 0, 0], ["Zn", "2c", 0.5, 0, 0.5], ["Zn", "4j", 0, 0.1694, 0.5]], "relaxed_in": "r²SCAN", "starting_structure": "a calculated one from the Alexandria database"}, "values": {"sites": {"Ta": {"Vzz_1e21_V_per_m2": 4.75, "asymmetry": 0.33, "isotope": "181Ta", "quadrupole_coupling_size_MHz": 364, "highest_NQR_line_MHz": 77.2}, "Rh1": {"Vzz_1e21_V_per_m2": 5.83, "asymmetry": 0.18}, "Rh2": {"Vzz_1e21_V_per_m2": 3.91, "asymmetry": 0.91}, "Zn1": {"Vzz_1e21_V_per_m2": 1.22, "asymmetry": 0.55, "Vzz_axis": "along c", "isotope": "67Zn", "quadrupole_coupling_size_MHz": 3.59, "highest_NQR_line_MHz": 1.02}, "Zn2": {"Vzz_1e21_V_per_m2": 1.36, "asymmetry": 0.46, "Vzz_axis": "along b", "isotope": "67Zn", "quadrupole_coupling_size_MHz": 4.0, "highest_NQR_line_MHz": 1.16}, "Zn3": {"Vzz_1e21_V_per_m2": 1.18, "asymmetry": 0.82, "Vzz_axis": "along a", "isotope": "67Zn", "quadrupole_coupling_size_MHz": 3.47, "highest_NQR_line_MHz": 0.947}}}, "ground_state": {"method": "r²SCAN", "program": "dft", "energy_above_hull_meV_per_atom": 7, "magnetic_order": "none"}, "notes_on_the_results": {"notes": ["At Ta, Rh1 and Rh2, a coarser mesh of k-points may change the gradient by up to a quarter, or by 0.04 × 10²¹ V/m² where it is small.", "Where the asymmetry is near 1, Vzz's sign and axis say little."]}, "run_times": {"this_property": ["r²SCAN single point with electric field gradients, 2 runs (12 atoms): 12 s (540 k-points) and 20 s (1,050 k-points) on 16 vCPUs (AMD EPYC)."]}}